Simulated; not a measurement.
{"formula": "LaPS4", "space_group": "I4_1/acd", "property": "lattice thermal conductivity", "of": {"temperature_K": 600}, "method": {"name": "the phonons' Boltzmann equation with three-phonon, four-phonon and isotope scattering, and wave-like tunnelling between branches, on forces from r²SCAN+rVV10", "program": "The DFT code, phono3py 4.13 and FourPhonon 1.3, with our own scripts for the force constants", "known_error": "In our test of r²SCAN near 300 K on 7 crystals with such strongly damped phonons, it was typically a factor of 1.4 from the measured value, and mostly too low."}, "notes": ["The crystal is taken as perfectly ordered, and any mixing of its elements on one kind of site, as in a solid solution, would usually lower the conductivity, and greatly if their masses differ widely.", "The conductivity is a mean over directions, for the perfect lattice as it is at 0 K, whether or not that survives to this temperature.", "The force constants were fitted to the forces in 30 randomly displaced supercells, with Born charges found by perturbation theory with r²SCAN.", "The strongest bonds set the cubic forces' share, which says little of a loosely held atom.", "The carriers' medians are weighted by the heat that each mode carries, and that of the free path needn't be the product of the other two. These medians follow whichever modes still carry the heat, so more scattering can raise them.", "Branches are counted from the lowest at each wavevector.", "The phonons' mesh has 150 wavevectors, and a listed mode's share of the heat is that of all its equivalent wavevectors together. The modes nearest Γ also stand for the longer waves that the mesh misses, so their shares, and those of the lowest frequencies, depend on the mesh.", "Tunnelling between branches is in the conductivity, and is left out of the shares of the heat and of the medians.", "The grains' walls are taken to scatter every phonon. The values by axis within one grain have the bulk crystal's tunnelling.", "An element's sites are numbered in the order in which the structure lists them.", "Wavevectors q are in the reciprocal axes of the conventional cell.", "The remaining notes are on the crystal's structure and ground state.", "The gap in r²SCAN+rVV10 is typically 20 to 30% too narrow, by our tests."], "caution": "Some of these results are doubtful; see the notes after them.", "structure": {"origin_choice": 2, "cell": {"a": 11.003, "c": 19.516}, "sites": [["La", "8a", 0, 0.25, 0.375], ["La", "8b", 0, 0.25, 0.125], ["P", "16e", 0.0363, 0, 0.25], ["S", "32g", 0.0703, 0.0017, 0.8356], ["S", "32g", 0.095, 0.112, 0.0018]], "relaxed_in": "r²SCAN+rVV10", "starting_structure": "a calculated one from the Materials Project"}, "values": {"conductivity_W_per_m_K": 1.2, "conductivity_by_axis_W_per_m_K": {"a": 1.2, "b": 1.2, "c": 1.3}, "isotopically_pure_conductivity_W_per_m_K": 1.2, "conductivity_in_100_nm_grains_W_per_m_K": 0.89, "conductivity_by_axis_within_one_100_nm_grain_W_per_m_K": {"a": 0.88, "b": 0.88, "c": 0.9}, "frequency_below_which_heat_is_carried_in_100_nm_grains_cm-1": {"50%": 34, "90%": 74}, "percent_of_heat_by_the_lowest_three_branches_in_100_nm_grains": 70, "lattice_thermal_diffusivity_mm2_per_s": 0.76, "isochoric_heat_capacity_MJ_per_m3_K": 1.61, "heat_carriers": {"median_free_path_nm": 38, "median_speed_km_per_s": 2.2, "median_lifetime_ps": 16, "percent_of_heat_capacity_that_carries_half_the_heat": 0.28}, "frequency_below_which_heat_is_carried_cm-1": {"50%": 28, "90%": 62}, "percent_of_heat_by_frequency_cm-1": {"0 to 20": 23, "20 to 30": 29, "30 to 40": 22, "40 to 50": 9, "50 to 60": 5, "60 to 70": 4, "70 to 80": 2, "80 to 90": 1, "over 90": 5}, "percent_of_heat_by_branch": {"1": 26, "2": 27, "3": 27, "4": 3, "5": 2, "6": 1, "7 to 144": 14}, "modes_that_carry_the_most_heat": [{"branch": 3, "at": "q = (1/5, 0, 0)", "equivalent_wavevectors": 4, "frequency_cm-1": 25, "speed_km_per_s": 4.0, "lifetime_ps": 23, "percent_of_heat": 6.8}, {"branch": 3, "at": "q = (1/5, 0, 1/3)", "equivalent_wavevectors": 8, "frequency_cm-1": 36, "speed_km_per_s": 3.5, "lifetime_ps": 16, "percent_of_heat": 6.2}, {"branch": 2, "at": "q = (1/5, 0, 0)", "equivalent_wavevectors": 4, "frequency_cm-1": 14, "speed_km_per_s": 2.4, "lifetime_ps": 59, "percent_of_heat": 6.0}, {"branch": 3, "at": "q = (0, 0, 1/3)", "equivalent_wavevectors": 2, "frequency_cm-1": 28, "speed_km_per_s": 4.8, "lifetime_ps": 27, "percent_of_heat": 5.3}, {"branch": 1, "at": "q = (1/5, 0, 0)", "equivalent_wavevectors": 4, "frequency_cm-1": 13, "speed_km_per_s": 2.0, "lifetime_ps": 69, "percent_of_heat": 5.3}, {"branch": 1, "at": "q = (1/5, 0, 1/3)", "equivalent_wavevectors": 8, "frequency_cm-1": 18, "speed_km_per_s": 2.1, "lifetime_ps": 34, "percent_of_heat": 4.5}, {"branch": 2, "at": "q = (1/5, 0, 1/3)", "equivalent_wavevectors": 8, "frequency_cm-1": 20, "speed_km_per_s": 2.4, "lifetime_ps": 23, "percent_of_heat": 3.9}, {"branch": 3, "at": "q = (1/5, 1/5, 0)", "equivalent_wavevectors": 4, "frequency_cm-1": 35, "speed_km_per_s": 3.8, "lifetime_ps": 16, "percent_of_heat": 3.5}], "heat_capacity_weighted_anharmonic_linewidth_percent_of_frequency": 4.2, "cubic_forces_at_classical_thermal_displacements_percent_of_harmonic": 23, "four_phonon_percent_of_heat_carrying_phonons_scattering": 12, "tunnelling_percent_of_conductivity": 21}, "ground_state": {"method": "r²SCAN+rVV10", "program": "dft", "energy_above_hull_meV_per_atom": 0, "magnetic_order": "none"}, "notes_on_the_results": {"notes": ["The conductivity would be 12% higher without four-phonon scattering, and unchanged in the relaxation-time approximation.", "Our own correction for the longest sound waves, which phono3py's mesh samples poorly, gives 17% of the conductivity.", "Tunnelling isn't calculated again for the mean values without four-phonon scattering, with one isotope of each element and in grains, but is held at 0.26 W/(m K).", "By the fitted force constants, the lowest optical mode at Γ is 47 cm⁻¹, moving the atoms mostly perpendicular to c, with 66% of its kinetic energy on La (39% on La2 and 27% on La1) and 29% on S (16% on S1 and 13% on S2); and the lowest mode of the waves that double the cell, at the zone-boundary point q = (0, 0, 1), is 28 cm⁻¹, moving the atoms mostly perpendicular to c, with 57% of its kinetic energy on La (31% on La1 and 26% on La2) and 37% on S (23% on S2 and 14% on S1). Under 40 cm⁻¹ the fit can be off by tens of cm⁻¹, and can hide a weak instability.", "At 600 K its phonons are strongly damped. Heat then also shifts their frequencies, which is left out, and can change the value by a third or more.", "A separate calculation of its harmonic spectrum, by frozen waves, found no imaginary mode at its own wavevectors.", "The remaining notes are on the crystal's structure and ground state.", "Learned potentials relaxed some other structures of this formula and put them higher, and DFT didn't calculate them, so one may still be lower."]}, "run_times": {"this_property": ["Drawing of randomly displaced supercells: 4 s on 4 vCPUs (AMD EPYC).", "r²SCAN+rVV10 single point, 34 runs: from 24 s (192 atoms, 1 k-point) to 2.8 min (240 atoms, 4 k-points) on 16 vCPUs (AMD EPYC), summing to 37 min.", "r²SCAN DFPT permittivity and Born charges with their ground state (48 atoms, 16 k-points, further k-points of its own for the field's response): 52 s on 16 vCPUs (AMD EPYC).", "phono3py and FourPhonon, phonon Boltzmann transport with three-phonon scattering and randomly sampled four-phonon processes, after a fit of force constants to given forces (48 atoms, 150 three-phonon q-points): 13 min on 16 vCPUs (AMD EPYC).", "Together these used 14 vCPU-hours."]}}